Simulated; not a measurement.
{"formula": "La12Ni6Si", "space_group": "Im-3", "property": "Bader charges", "method": {"name": "r²SCAN, with Bader's analysis of the density", "program": "our DFT code", "known_error": "In our tests on over 100 crystals, our DFT code's and VASP's mean charges of an element differed by 0.01 e in the median, and by about 0.3 e at most, in perchlorates, where our DFT code's match a calculation with all the electrons."}, "notes": ["A Bader charge is not an oxidation state: in a salt it's usually smaller, and in an alloy it also counts how the atoms share the space.", "Our own script averages the atoms' charges, and gives any maximum of the density on a bond between two like atoms of a non-metal or metalloid to those atoms.", "Electrons between the atoms, as in an electride, count as an atom's unless the density has a maximum there."], "structure": {"cell": {"a": 10.133}, "sites": [["La", "24g", 0, 0.1785, 0.3086], ["Ni", "12e", 0.1271, 0, 0.5], ["Si", "2a", 0, 0, 0]], "relaxed_in": "r²SCAN", "starting_structure": "a calculated one from the Alexandria database"}, "values": {"mean_charges_e": {"La": 0.88, "Ni": -1.36, "Si": -1.98}, "mean_basin_volumes_Å3": {"La": 28.2, "Ni": 22.5, "Si": 41.4}, "electrons_outside_the_atoms_per_formula_unit": 0.42}, "ground_state": {"method": "r²SCAN", "program": "our DFT code", "energy_above_hull_meV_per_atom": 36, "magnetic_order": "none"}, "notes_on_the_results": {"notes": ["The density has maxima away from the nuclei, whose 0.42 electrons per formula unit belong to no atom."]}, "run_times": {"this_property": ["Our DFT code, r²SCAN single point with Bader charges (19 atoms, 6×6×6 k-mesh): 17 s on 16 vCPUs (AMD EPYC)."]}}